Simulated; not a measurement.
{"molecule": "SiCl2(SH)", "what": "The cross section and rate for the ionisation of dichloro(sulfanyl)silicon by electrons, with its polarisability, in the gas", "formula": "HCl2SSi", "ligands": {"SH": "sulfanyl"}, "about": "Each species is calculated as one molecule in vacuum, in its lowest form found. Molecules are chosen to fill series, and some have never been made.", "series": ["The ions of MCl2(SH), in the gas", "The ions of Si(SH)X2, in the gas", "The ions of SiCl2X, in the gas", "The ions of SiClₙ(SH), in the gas", "The ions of SiCl₃₋ₙ(SH)ₙ, in the gas"], "method": {"structure": "The lowest form found of the neutral, a doublet, from starts that the learned potential OrbMol-v2 proposed. It was relaxed in ωB97X-D3(BJ), in PySCF.", "cross_section": "The binary-encounter-Bethe (BEB) model of Kim and Rudd (Phys. Rev. A 50, 3954), a formula with no fitted constant, on the binding and kinetic energies of Hartree–Fock orbitals from PySCF 2.15.1. Those are in def2-TZVP. The level with the largest share (92%) of the orbital that ωB97X-D3(BJ)'s ion lacks is moved to ωB97M-V's vertical ionisation energy, as is any that lies above that, and the others keep Hartree–Fock's energies, which are often too deep. The rates depend strongly on those levels, so they're rougher than the peak. It's the total over all the ions that a collision gives, but leaves out excitation followed by autoionisation. Orbitals of like energies are listed together. Atoms beyond Ne have that basis uncontracted, and SBKJC core potentials, after Huo and Kim (Chem. Phys. Lett. 319, 576). Ionisation from those cores is left out.", "on_G₀W₀'s_levels": "The same sum, on ωB97X-D3(BJ)'s orbitals in that basis, with their binding energies from PySCF's G₀W₀ (density-fitted, by analytic continuation), and with no level moved. Each estimates a band of the photoelectron spectrum, without spin–orbit coupling, though beyond about 20 eV a real band often breaks up into satellites. Levels that DFT puts deeper than 40 eV only keep DFT's energies, and are marked so. A level's make-up is Löwdin's, in the free atoms' orbitals. Each spin has levels of its own, which only roughly stand for the ion's multiplets.", "dipole_and_polarisability": "ωB97M-V without its VV10 term, in PySCF, with all electrons in x2c-TZVPPall and diffuse functions. The polarisability is the electronic part alone, from the dipole in small static fields."}, "checks_against_measurements": ["On 13 measured peak cross sections of main-group molecules (etchants, CO2 and halides of Si, Ga, Ge and Sn), BEB on Hartree–Fock's levels is off by a mean of 1.54 Å² (20.6%), and it misses the limits that were set beforehand (20% in values, 50% in their differences, and 85% of those with the right sign). Its mean signed error is -9.8%, and its largest is 3.71 Å². Its differences between related molecules are 38% off, and 10 of the 11 that are clearly not zero have the right sign. On those 13, BEB on G₀W₀'s levels is off by 22.7%, and misses the limits too. On 7 more (alcohols, oxides of nitrogen and C2H2), which are too few to judge, the two are off by 12.5% and 20.6%, or 16.1% and 19.5% with a rough value for SiMe4.", "The rates, and the cross sections away from the peak, aren't checked.", "On 240 measured photoelectron bands up to 20 eV, of 50 small closed-shell molecules with no metal (matched in order), G₀W₀ is off by a mean of 0.24 eV (1.6%) and at most 1.0 eV, which passes the limit of 3% that was set beforehand. On 58 measured first bands of closed shells, many with heavy atoms, G₀W₀ is off by a mean of 0.15 eV (1.3%) and at most 0.5 eV, which passes the limit of 3% that was set beforehand. Radicals' aren't checked.", "On 16 measured polarisabilities (of hydrides, halides, three metallocenes and OsO4), ωB97M-V is off by a mean of 0.31 Å³ (3.6%), which passes the limit of 6% that was set beforehand, as do its trends. It had no case like this one, so this counts as unchecked."], "vertical_ionisation_energy_eV": {"ωB97M-V": 8.48, "PBE0-D3(BJ)": 8.64, "r²SCAN-D4": 8.61, "B2GP-PLYP-D3(BJ)": 8.55, "CCSD(T)": 8.56}, "Hartree–Fock_orbitals_[binding_eV,kinetic_eV,electrons]": [[9.6, 19.4, 1, "moved to the ionisation energy"], [11.0, 18.6, 1], [11.3, 19.5, 1], [12.6, 21.6, 1], [12.8, 24.3, 2], [13.1, 22.9, 3], [13.8, 20.7, 1], [14.2, 19.8, 2], [14.6, 18.6, 1], [14.9, 22.0, 1], [15.2, 21.9, 1], [16.0, 19.0, 2], [18.3, 17.2, 1], [19.2, 15.8, 1], [27.1, 11.7, 2], [30.0, 14.8, 2], [30.8, 12.9, 2]], "BEB_cross_section_Å²": {"10 eV": 0.201, "12 eV": 0.569, "15 eV": 1.91, "20 eV": 5.09, "30 eV": 9.23, "50 eV": 12.3, "70 eV": 12.7, "100 eV": 12.0, "200 eV": 9.14, "500 eV": 5.17, "1000 eV": 3.08}, "its_peak": {"eV": 66, "Å²": 12.7}, "BEB_rate_coefficient_for_Maxwellian_electrons_m³_per_s": {"kT = 2 eV": {"value": 3.7e-16, "with_the_methods'_highest_and_lowest_ionisation_energies": [3.5e-16, 3.7e-16]}, "kT = 3 eV": {"value": 2.8e-15, "with_the_methods'_highest_and_lowest_ionisation_energies": [2.7e-15, 2.8e-15]}, "kT = 5 eV": {"value": 1.8e-14, "with_the_methods'_highest_and_lowest_ionisation_energies": [1.8e-14, 1.8e-14]}, "kT = 10 eV": {"value": 9.3e-14, "with_the_methods'_highest_and_lowest_ionisation_energies": [9.2e-14, 9.3e-14]}}, "on_G₀W₀'s_levels": {"G₀W₀_levels_[binding_eV,kinetic_eV,electrons,make-up]": [[8.9, 19.5, 1, "31% Si 3p, 23% Cl 3p"], [10.6, 19.2, 1, "83% S 3p"], [10.8, 19.8, 1, "77% S 3p"], [12.1, 23.7, 3, "84% Cl 3p"], [12.4, 23.1, 3, "87% Cl 3p"], [13.1, 20.3, 1, "74% Cl 3p"], [13.4, 19.6, 2, "57% Cl 3p, 22% S 3p"], [13.7, 18.5, 1, "52% Cl 3p, 22% S 3p"], [14.3, 22.0, 2, "68% Cl 3p"], [15.1, 18.8, 2, "34% S 3p, 30% Cl 3p"], [17.1, 16.9, 1, "41% Cl 3p, 24% Si 3s"], [17.5, 16.1, 1, "38% Cl 3p, 30% Si 3s"], [23.4, 12.0, 2, "65% S 3s"], [25.4, 15.0, 2, "86% Cl 3s"], [26.1, 12.8, 2, "76% Cl 3s"]], "BEB_cross_section_Å²": {"10 eV": 0.131, "12 eV": 0.554, "15 eV": 2.37, "20 eV": 5.94, "30 eV": 10.5, "50 eV": 13.7, "70 eV": 14.0, "100 eV": 13.2, "200 eV": 9.92, "500 eV": 5.57, "1000 eV": 3.31}, "its_peak": {"eV": 64, "Å²": 14.1}, "BEB_rate_coefficient_for_Maxwellian_electrons_m³_per_s": {"kT = 2 eV": 3.9e-16, "kT = 3 eV": 3.2e-15, "kT = 5 eV": 2.1e-14, "kT = 10 eV": 1.1e-13}, "agreement": "Its first level, at 8.88 eV, is 5% above ωB97M-V's vertical ionisation energy. Its peak is 11% above that on Hartree–Fock's levels, and its rate at kT = 3 eV is 13% above theirs."}, "in_ωB97M-V": {"dipole_moment_D": 1.34, "mean_polarisability_Å³": 11.7}, "atoms_in_ωB97X-D3(BJ)_Å": "Si 0.000 0.000 0.000; Cl 0.792 -0.786 1.712; Cl 0.307 2.029 -0.025; S 1.022 -0.959 -1.588; H 0.423 -0.204 -2.521", "run_times": ["ωB97X-D3(BJ) relaxations of a neutral species, with its vibrations, and its single points in four functionals and with spin–orbit coupling, and its ions at that structure, its Hartree–Fock orbitals and its dipole in small fields, in PySCF (5 atoms): 389 s on 4 vCPUs (AMD EPYC).", "ωB97X-D3(BJ) single points of a neutral and its cation, with the neutral's Hartree–Fock orbitals and G0W0 levels, in PySCF (5 atoms): 63 s on 4 vCPUs (AMD EPYC)."]}